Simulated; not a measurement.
{"formula": "C14H13AgBF4N5", "space_group": "P-1", "property": "effective masses", "method": {"name": "r²SCAN+rVV10 without spin–orbit coupling or phonons, as the bare bands' conductivity masses, averaged over each edge's carriers at 300 K", "program": "The DFT code and BoltzTraP2 26.3.1"}, "notes": ["A carrier's mass is the harmonic mean over directions.", "The distance to the next band is the least at one k-point, among the states within 0.1 eV of the edge.", "A density-of-states mass gives the effective density of states at 300 K, and can lie under the conductivity mass where a band isn't parabolic.", "Values are capped at 50 mₑ. A heavier mass is only rough, and the interpolation's noise can make it far too light.", "Coordinates of k are in the reciprocal axes of the conventional cell.", "The remaining notes are on the crystal's structure and ground state.", "r²SCAN+rVV10 puts Cu's and Ag's filled d levels too high, so such a compound's gap is typically 0.6 to 1.1 eV too narrow, and can close."], "caution": "Some of these results are doubtful; see the notes after them.", "structure": {"cell": {"a": 7.238, "b": 9.537, "c": 11.893, "alpha": 74.94, "beta": 75.02, "gamma": 84.24}, "sites": [["Ag", "2i", 0.2096, 0.4817, 0.4755], ["B", "2i", 0.3135, 0.0918, 0.7938], ["C", "2i", 0.0585, 0.3456, 0.0913], ["C", "2i", 0.0947, 0.2878, 0.2094], ["C", "2i", 0.1192, 0.1388, 0.2549], ["C", "2i", 0.1066, 0.3801, 0.2809], ["C", "2i", 0.1455, 0.0886, 0.3701], ["C", "2i", 0.1507, 0.1869, 0.4366], ["C", "2i", 0.2042, 0.7673, 0.2112], ["C", "2i", 0.234, 0.8316, 0.0842], ["C", "2i", 0.3403, 0.7336, 0.5468], ["C", "2i", 0.3565, 0.5144, 0.6847], ["C", "2i", 0.3832, 0.8095, 0.6213], ["C", "2i", 0.4049, 0.5825, 0.7632], ["C", "2i", 0.4148, 0.7339, 0.7312], ["C", "2i", 0.4391, 0.4932, 0.8751], ["N", "2i", 0.0154, 0.4817, 0.057], ["N", "2i", 0.1351, 0.3314, 0.391], ["N", "2i", 0.1801, 0.716, 0.313], ["N", "2i", 0.3231, 0.5889, 0.5792], ["N", "2i", 0.488, 0.5511, 0.9491], ["H", "2i", 0.0676, 0.2716, 0.0335], ["H", "2i", 0.1135, 0.0642, 0.2014], ["H", "2i", 0.0933, 0.4967, 0.2475], ["H", "2i", 0.1022, 0.8875, 0.0654], ["H", "2i", 0.1625, -0.0265, 0.4077], ["H", "2i", 0.1709, 0.1535, 0.5271], ["H", "2i", 0.2757, 0.7475, 0.0342], ["H", "2i", 0.3194, 0.7867, 0.4585], ["H", "2i", 0.3419, 0.3976, 0.7077], ["H", "2i", 0.3483, 0.909, 0.0561], ["H", "2i", 0.3909, 0.9269, 0.5939], ["H", "2i", 0.4202, 0.3764, 0.895], ["H", "2i", 0.448, 0.7906, 0.7911], ["F", "2i", 0.1711, -0.0113, 0.8307], ["F", "2i", 0.2699, 0.1887, 0.8688], ["F", "2i", 0.3211, 0.1694, 0.6745], ["F", "2i", 0.491, 0.0214, 0.8007]], "relaxed_in": "r²SCAN+rVV10", "starting_structure": "a measured one from the Crystallography Open Database"}, "values": {"electron_mass_mₑ": 12, "electron_masses_by_direction_mₑ": {"at 15° from a": 6.8, "at 10° from [11−1]": 12, "at 22° from [1−1−1]": "over 50"}, "electron_mass_within_layers_mₑ": 9.8, "electron_density_of_states_mass_mₑ": 9.4, "effective_density_of_conduction_states_at_300_K_per_cm3": 7.2e+20, "conduction_bottom_at": "near k = (−0.09, 0.25, 0.25)", "distance_to_the_next_conduction_band_eV": 0.04, "hole_mass_mₑ": 22, "hole_masses_by_direction_mₑ": {"at 2° from c": 9.2, "at 4° from the normal to the bc plane": 50, "at 2° from the normal to the ac plane": "over 50"}, "hole_mass_within_layers_mₑ": 16, "hole_density_of_states_mass_mₑ": 10, "effective_density_of_valence_states_at_300_K_per_cm3": 8e+20, "valence_top_at": "zone-boundary point k = (0, 0.5, 0.5)", "distance_to_the_next_valence_band_eV": 0.24}, "ground_state": {"method": "r²SCAN+rVV10", "program": "dft", "energy_above_hull_meV_per_atom": 271, "magnetic_order": "none"}, "notes_on_the_results": {"notes": ["The conduction band comes within 0.02 eV of its bottom at the zone-boundary point k = (0, 0.5, 0.5) too.", "Electrons, whose edge lies at a point near k = (−0.09, 0.25, 0.25): 6.76 mₑ at 15° from a, 12.0 at 10° from [11−1] and 97 at 22° from [1−1−1], with a harmonic mean of 12.4. Within the layers the mass runs from 6.86 mₑ at 10° from a to 17.3 at 17° from the normal to the ab plane, with a harmonic mean of 9.83. Their band comes within 0.02 eV of that edge at the zone-boundary point k = (0, 0.5, 0.5), where the gap counts as direct. Their density-of-states mass, with all bands and valleys, is 9.41 mₑ. At the edge's own wavevector, the next band lies 0.32 eV higher. Among the states within 0.1 eV of the edge, that vertical distance falls to about 0.04 eV.", "Holes, whose edge lies at the zone-boundary point k = (0, 0.5, 0.5): 9.25 mₑ at 2° from c, 49.7 at 4° from the normal to the bc plane and 150 at 2° from the normal to the ac plane, with a harmonic mean of 22.3. Within the layers the mass runs from 9.26 mₑ at 2° from c to 49.8 at 3° from the normal to the bc plane, with a harmonic mean of 15.6. Their density-of-states mass, with all bands and valleys, is 10.1 mₑ. At the edge's own wavevector, the next band lies 0.34 eV lower. Among the states within 0.1 eV of the edge, that vertical distance falls to about 0.24 eV.", "The remaining notes are on the crystal's structure and ground state.", "Its volume ends 6% smaller than in the measured structure from which it began. The calculation leaves out thermal and zero-point expansion."], "on_the_method": {"known_error": "We have no test on bands as narrow as its electrons' and holes', whose masses depend strongly on the functional, and whose real carriers often hop as small polarons."}}, "run_times": {"this_property": ["r²SCAN+rVV10 single point with band energies, 6 runs (76 atoms, 18 k-points): from 15 s (bands at 1 k-point) to 91 s (bands at 320 k-points) on 16 vCPUs (AMD EPYC), summing to 5.9 min.", "BoltzTraP2, band interpolation and Boltzmann transport (76 atoms, 6 bands, 338 irreducible k-points): 4 s on 4 vCPUs (AMD EPYC).", "Together these used 95 vCPU-minutes."]}}